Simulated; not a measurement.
{"formula": "Sr4P2O", "space_group": "P2_1/m", "property": "orbital make-up of the electronic states", "method": {"name": "r²SCAN+rVV10, with Löwdin's projections of the states", "program": "our DFT code", "known_error": "In our tests on 61 crystals, our DFT code and VASP agreed within 0.05 eV on a centre and 1 point on a share nine times in ten, but another choice of orbitals often changes a share by 10 to 60% of itself, and typically moves a centre by 0.1 eV, or by 0.3 for an early metal's d and 0.7 for a metal's p."}, "notes": ["Our DFT code projects the states on free atoms' orbitals, made orthogonal by Löwdin's method, and our own script averages over energy, so counts and shares are approximate.", "A shell's centre is the mean energy of the middle 80% of its filled states, over all its element's atoms, and its marks are the means around their 10% and 90% points. Its count includes its share of the bonds, so a formally empty shell has one too.", "What a shell has below the lowest energy that is counted, as in the 2s bands of N, O and F, is left out, so its count can be short.", "Energies are from the valence-band top, and states are counted down to −12 eV. A shell may have gaps between its marks, so its centre is a mean and needn't be a level. Weight in a distant band can pull a mark far out, and the centre too.", "The shares of the highest filled and the lowest empty state are means over any states that are degenerate with them. Those within 0.3 eV can differ, since a flatter band nearby can outweigh that state.", "The empty d shell of Sr is projected on for the shares, and not for the counts.", "The d shell of Sr is wide enough to take in part of the neighbours' states, so its weight in the filled states can be too high."], "caution": "Some of these results are doubtful; see the notes after them.", "structure": {"cell": {"a": 6.968, "b": 6.831, "c": 8.752, "beta": 108.71}, "sites": [["Sr", "2e", 0.0478, 0.25, 0.3606], ["Sr", "2e", 0.0673, 0.25, 0.9191], ["Sr", "4f", 0.486, 0.0068, 0.2518], ["P", "2e", 0.7082, 0.25, 0.0491], ["P", "2e", 0.7629, 0.25, 0.5661], ["O", "2e", 0.25, 0.25, 0.1938]], "relaxed_in": "r²SCAN+rVV10", "starting_structure": "a calculated one from the Alexandria database"}, "values": {"filled_shells": {"P 3p": {"electrons_per_atom": 4.9, "centre_eV": -1.0, "lower_mark_eV": -1.8, "upper_mark_eV": -0.5}, "O 2p": {"electrons_per_atom": 5.3, "centre_eV": -3.03, "lower_mark_eV": -3.2, "upper_mark_eV": -2.4}}, "shares_within_0.3_eV_of_the_valence_band_top_percent": {"P 3p": 79, "Sr 4d": 15, "O 2p": 2, "the rest": 3}, "shares_within_0.3_eV_of_the_conduction_band_bottom_percent": {"Sr 4d": 36, "P 3p": 11, "O 2p": 2, "the rest": 52}, "shares_of_the_highest_filled_state_percent": {"P 3p": 84, "Sr 4d": 11, "O 2p": 2, "the rest": 3}, "shares_of_the_lowest_empty_state_percent": {"Sr 4d": 29, "P 3p": 4, "O 2p": 2, "the rest": 65}}, "ground_state": {"method": "r²SCAN+rVV10", "program": "our DFT code", "energy_above_hull_meV_per_atom": 125, "magnetic_order": "none"}, "notes_on_the_results": {"notes": ["The rest of the states lies in shells that aren't named, such as most elements' outer s, or in no orbital, as between the atoms. At the conduction-band bottom it is so large that the named shells are a poor description. Most metals' empty p shells aren't projected on, so their neighbours' counts and shares take in part of that weight.", "The remaining notes are on the crystal's structure and ground state.", "The crystal lies 125 meV per atom above another structure of this formula, one from the Materials Project in space group I4/mmm.", "At its size, the gap in r²SCAN+rVV10 is typically 20 to 40% too narrow, by our tests, and can be under half the real one."]}, "run_times": {"this_property": ["Our DFT code, r²SCAN+rVV10 single point with density of states, 2 runs (14 atoms, 100 k-points, 504-point k-mesh for the density of states): 57 to 81 s each on 16 vCPUs (Intel Xeon).", "Of these, the runs added for the analysis of the shells (methods run: r²SCAN+rVV10) used 22 vCPU-minutes.", "Of these, the runs added for the analysis of the band edges (methods run: r²SCAN+rVV10) used 15 vCPU-minutes.", "A calculation may also rest on runs that weren't added for it."]}}